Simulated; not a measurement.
{"formula": "Ti12CuIn3", "space_group": "P4/mmm", "property": "electric field gradients and quadrupole couplings", "method": {"name": "r²SCAN", "program": "dft", "known_error": "In our tests on 74 crystals, none a known magnet or with a U, 83 quadrupole couplings lay typically 10% from the measured ones, but small ones can be far off, and in four salts with nearly degenerate d orbitals Fe's Mössbauer splittings were mostly 1.6 to 3 times too large."}, "notes": ["The gradients are for atoms at rest. Vzz is the tensor's principal value of largest size. A coupling is the size of eQVzz/h, for the isotope's tabulated quadrupole moment Q (Stone, IAEA, INDC(NDS)-0833, 2021). A site's number counts its element's sites in the structure's order.", "Spin–orbit coupling is left out, which can move the gradients at and beside In. In our tests it moved some heavy elements' by next to nothing, and Bi's in Bi₂Se₃ by over half.", "The gradients are those of the magnetic state, whose order, uneven filling of the orbitals or slight distortion can give a site a gradient or an asymmetry that the structure's symmetry forbids. Where it makes a site's atoms differ, the largest is given. An NQR line leaves out the hyperfine field of that order, which would split it.", "The remaining notes are on the crystal's structure and ground state.", "r²SCAN can give a metal moments that are too large, or that the real one lacks, and can choose the wrong order."], "caution": "Some of these results are doubtful; see the notes after them.", "structure": {"cell": {"a": 4.168, "c": 16.377}, "sites": [["Ti", "1a", 0, 0, 0], ["Ti", "1b", 0, 0, 0.5], ["Ti", "2g", 0, 0, 0.2375], ["Ti", "4i", 0, 0.5, 0.1115], ["Ti", "4i", 0, 0.5, 0.3688], ["Cu", "1c", 0.5, 0.5, 0], ["In", "1d", 0.5, 0.5, 0.5], ["In", "2h", 0.5, 0.5, 0.2401]], "relaxed_in": "r²SCAN", "starting_structure": "a calculated one from the Alexandria database"}, "values": {"sites": {"Ti1": {"Vzz_1e21_V_per_m2": 0.91, "asymmetry": 0.0, "isotope": "49Ti", "quadrupole_coupling_size_MHz": 5.42, "highest_NQR_line_MHz": 1.16}, "Ti2": {"Vzz_1e21_V_per_m2": -1.7, "asymmetry": 0.0, "isotope": "49Ti", "quadrupole_coupling_size_MHz": 10.1, "highest_NQR_line_MHz": 2.17}, "Ti3": {"Vzz_1e21_V_per_m2": -3.18, "asymmetry": 0.0, "isotope": "49Ti", "quadrupole_coupling_size_MHz": 19.0, "highest_NQR_line_MHz": 4.07}, "Ti4": {"Vzz_1e21_V_per_m2": 0.72, "asymmetry": 0.9, "isotope": "49Ti", "quadrupole_coupling_size_MHz": 4.31, "highest_NQR_line_MHz": 0.843}, "Ti5": {"Vzz_1e21_V_per_m2": -1.54, "asymmetry": 0.06, "isotope": "49Ti", "quadrupole_coupling_size_MHz": 9.2, "highest_NQR_line_MHz": 1.97}, "Cu": {"Vzz_1e21_V_per_m2": -0.76, "asymmetry": 0.0, "Vzz_axis": "along c", "isotope": "63Cu", "quadrupole_coupling_size_MHz": 4.04, "highest_NQR_line_MHz": 2.02}, "In1": {"Vzz_1e21_V_per_m2": -0.06, "asymmetry": 0.0, "isotope": "115In", "quadrupole_coupling_size_MHz": 1.17, "highest_NQR_line_MHz": 0.195}, "In2": {"Vzz_1e21_V_per_m2": 0.45, "asymmetry": 0.0, "isotope": "115In", "quadrupole_coupling_size_MHz": 8.47, "highest_NQR_line_MHz": 1.41}}}, "ground_state": {"method": "r²SCAN", "program": "dft", "energy_above_hull_meV_per_atom": 41, "magnetic_order": "ferrimagnetic", "kind_of_order_is_decided_in_this_method": false}, "notes_on_the_results": {"notes": ["By Löwdin's projections, Cu's d orbitals hold 9.62 electrons, and dxy + dx²−y² − (dxz + dyz)/2 − dz² is 0.00, with z along the axis of Vzz. These counts move charge from anions to cations, so they compare only between sites with like neighbours, and to about 0.03 electron. A positive imbalance makes Vzz more positive, but uneven p orbitals, which aren't counted, often outweigh it.", "At Ti1, Ti2, Ti3, Ti4, Ti5, In1 and In2, a coarser mesh of k-points may change the gradient by up to a quarter, or by 0.04 × 10²¹ V/m² where it is small.", "Where the asymmetry is near 1, Vzz's sign and axis say little.", "The remaining notes are on the crystal's structure and ground state.", "The magnetic order is undecided, since the runs disagree on how the lowest states rank."]}, "run_times": {"this_property": ["r²SCAN single point with electric field gradients, 2 runs (16 atoms, spin-polarised): 38 s (288 k-points) and 64 s (676 k-points) on 16 vCPUs (AMD EPYC).", "r²SCAN single point (16 atoms, 726 k-points, spin-polarised): 81 s on 16 vCPUs (AMD EPYC).", "Together these used 49 vCPU-minutes."]}}